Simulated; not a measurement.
{"formula": "Sc2TiIr3", "space_group": "P4/mmm", "property": "relaxed structure and formation energy", "method": {"name": "r²SCAN", "program": "our DFT code", "known_error": "On alloys and other crystals with few anions or none in our tests, it missed measured formation enthalpies by 0.05 eV per atom and volumes by 1.5% on average. Its competing phases and elements may have used any of our builds. Put on one zero, their energies agreed within 0.13 meV per atom in nine of ten, but about one magnetic run in fifty ended in another state."}, "notes": ["A learned potential took the relaxation's first steps, and DFT finished it. No distortion of lower symmetry was looked for, except any that an order of spins or orbitals brings, so the crystal may be unstable against one.", "The values with spin–orbit coupling rest on a further run, with no atom moved. All the others leave it out. In our tests on six compounds, our DFT code and VASP differed by 0.01 eV per atom on average in the coupling's effect on the formation energy.", "The hull is built from a list of measured and predicted phases of these elements, in the same method. Most of those were relaxed by a learned potential and then loosely by DFT, which in a few left the potential's cell as it was.", "In our tests the cohesive energies of 22 transition metals missed by 0.4 eV per atom on average, and a compound carries its elements' errors in proportion.", "The states at the Fermi level are averaged over about 0.1 eV.", "A label such as Ir1 counts that element's sites, in the structure's order.", "The formation energy is relative to hcp Sc (ferromagnetic in r²SCAN, unlike the real metal; the moments lower that metal by about 40 meV per Sc atom), ω-Ti (lower in r²SCAN than its usual form) and fcc Ir.", "Our list of phases has no other structure of this formula, so none was compared."], "structure": {"cell": {"a": 3.071, "c": 10.235}, "sites": [["Sc", "2g", 0, 0, 0.3328], ["Ti", "1a", 0, 0, 0], ["Ir", "1d", 0.5, 0.5, 0.5], ["Ir", "2h", 0.5, 0.5, 0.1502]], "relaxed_in": "r²SCAN", "before_relaxation": {"source": "a guess, made by putting other elements into another crystal's structure, and relaxing or resizing it with learned potentials", "space_group": "P4/mmm", "cell": {"a": 3.097, "c": 10.131}, "sites": [["Sc", "2g", 0, 0, 0.3329], ["Ti", "1a", 0, 0, 0], ["Ir", "1d", 0.5, 0.5, 0.5], ["Ir", "2h", 0.5, 0.5, 0.1501]]}}, "values": {"formation_energy_eV_per_atom": -1.05, "energy_above_hull_meV_per_atom": 17, "cohesive_energy_eV_per_atom": 6.74, "band_gap_eV": 0.0, "states_at_fermi_level_per_eV_per_atom": 0.42, "unenhanced_sommerfeld_coefficient_mJ_per_K2_per_mol_of_atoms": 0.99, "density_g_per_cm3": 12.29, "volume_Å3_per_atom": 16.09, "magnetic_order": "none", "formation_energy_with_spin_orbit_eV_per_atom": -1.038, "band_gap_with_spin_orbit_eV": 0.0, "states_at_fermi_level_with_spin_orbit_per_eV_per_atom": 0.45, "dimensions_of_bonding": 3, "is_polar": false, "nearest_neighbours_Å": {"Ti–Ir": 2.66, "Sc–Ir": 2.76}, "neighbours": {"Sc": "8 Ir (4 at 2.76 and 4 at 2.87 Å), 5 Sc (4 at 3.07 and 1 at 3.42 Å) and 1 Ti at 3.41 Å", "Ti": "8 Ir at 2.66 Å, 4 Ti at 3.07 Å and 2 Sc at 3.41 Å", "Ir1": "8 Sc at 2.76 Å and 4 Ir at 3.07 Å [distorted cuboctahedron]", "Ir2": "4 Ti at 2.66 Å, 4 Sc at 2.87 Å and 5 Ir at 3.07 Å"}, "lowest_mixture_of_other_formulas": [{"formula": "ScIr", "space_group": "Pm-3m", "share_of_atoms": 0.667, "formation_energy_eV_per_atom": -1.122, "structure_is_from": "the Materials Project"}, {"formula": "TiIr", "space_group": "Cmmm", "share_of_atoms": 0.333, "formation_energy_eV_per_atom": -0.957, "structure_is_from": "OQMD"}], "energy_above_that_mixture_meV_per_atom": 17}, "notes_on_the_results": {"notes": ["The relaxed crystal is itself among the listed phases, one built by analogy with a form of Sc₂HfIr₃.", "No lower state came from starting with parallel or opposed spins."]}, "run_times": {"relaxation_and_ground_state": ["The learned potential PET-MAD, first guess at the structure, which DFT may not use (6 atoms): 11 s on 4 vCPUs (AMD EPYC).", "Our DFT code, r²SCAN single point, 12 runs: from 7 s (6 atoms, 324 k-points, light settings) to 28 s (12 atoms, 200 k-points, spin-polarised, light settings) on 4 vCPUs (AMD EPYC), summing to 2.5 min.", "Our DFT code, r²SCAN relaxation (6 atoms, 392 k-points, 6 steps): 14 s on 4 vCPUs (AMD EPYC).", "Our DFT code, r²SCAN relaxation (6 atoms, 972 k-points, 5 steps): 11 s on 16 vCPUs (AMD EPYC).", "Our DFT code, r²SCAN single point with band energies (6 atoms, 486 k-points, bands at 234 k-points): 16 s on 4 vCPUs (AMD EPYC).", "Our DFT code, r²SCAN single point with density of states (6 atoms, 200 k-points, 1,600-point k-mesh for the density of states): 15 s on 4 vCPUs (AMD EPYC).", "Our DFT code, r²SCAN+SOC single point with density of states (6 atoms, 200 k-points, 1,600-point k-mesh for the density of states): 12 s on 16 vCPUs (AMD EPYC).", "Together these used 20 vCPU-minutes."]}}